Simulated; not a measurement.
{"formula": "Y3Ni2IrIn3", "space_group": "P-62m", "property": "plasma frequency and Fermi velocity", "method": {"name": "r²SCAN", "program": "The DFT code and BoltzTraP2 26.3.1", "known_error": "In our tests on 28 metals, its plasma frequencies missed the measured ones by 13% in the median and were mostly too high, most of all in the magnets Fe and FeSn, at 1.7 and 2.6 times the measured."}, "notes": ["BoltzTraP2 interpolated the bands from 252 irreducible k-points. The sums over the Fermi surface are at 300 K, without spin–orbit coupling. The plasma frequency is Drude's, unscreened. All electrons are taken to have one mean free path λ, which isn't calculated. Correlations that make electrons heavier are left out."], "structure": {"cell": {"a": 7.382, "c": 3.946}, "sites": [["Y", "3f", 0.4043, 0, 0], ["Ni", "2d", "1/3", "2/3", 0.5], ["Ir", "1a", 0, 0, 0], ["In", "3g", 0.7376, 0, 0.5]], "relaxed_in": "r²SCAN", "starting_structure": "a calculated one from the Open Quantum Materials Database"}, "values": {"plasma_frequency_eV": 3.67, "rms_fermi_velocity_1e5_m_per_s": 3.53, "resistivity_times_mean_free_path_1e-16_ohm_m2": 14.7, "lowest_plasma_frequency_eV": 3.47, "highest_plasma_frequency_eV": 4.05, "resistivity_times_mean_free_path_along_best_axis_1e-16_ohm_m2": 11.0, "resistivity_times_mean_free_path_along_worst_axis_1e-16_ohm_m2": 17.7}, "ground_state": {"method": "r²SCAN", "program": "dft", "energy_above_hull_meV_per_atom": 57, "magnetic_order": "none"}, "notes_on_the_results": {"notes": ["The plasma frequency is 3.47 eV in the ab plane and 4.05 along c, with a root mean square of 3.67. On their own k-mesh, these sums have 0.86 states per eV and atom at the Fermi level.", "The resistivity times λ is 17.7 × 10⁻¹⁶ Ω m² in the ab plane and 11.0 along c, with a harmonic mean of 14.7."]}, "run_times": {"this_property": ["r²SCAN single point with band energies, 2 runs (9 atoms, 270 k-points): 26 s (bands at 56 k-points) and 40 s (bands at 108 k-points) on 4 vCPUs (AMD EPYC).", "r²SCAN single point with band energies, 3 runs (9 atoms, 270 k-points): from 17 s (bands at 252 k-points) to 30 s (bands at 320 k-points) on 16 vCPUs (AMD EPYC), summing to 76 s.", "BoltzTraP2, band interpolation and Boltzmann transport, 3 runs (9 atoms, 6 bands): from 3 s (56 irreducible k-points) to 4 s (252 irreducible k-points) on 4 vCPUs (AMD EPYC), summing to 10 s.", "Together these used 25 vCPU-minutes."]}}